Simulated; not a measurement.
{"formula": "BaSn2", "space_group": "P6_3/mmc", "property": "Mössbauer parameters", "of": {"nucleus": "119Sn"}, "method": {"name": "r²SCAN", "program": "dft", "known_error": "In our tests its isomer shifts missed 27 measured ones by 0.12 mm/s on average, and its splittings were typically a quarter off, and too large for tin(II)."}, "notes": ["The parameters are for atoms at rest. Velocities are for the γ ray of 23.87 keV. The splitting has the sign of eQVzz, for the excited level's tabulated quadrupole moment Q of −132 mb (Stone, IAEA, INDC(NDS)-0833, 2021). A site's number counts its element's sites in the structure's order.", "The isomer shift is against CaSnO₃ or SnO₂, from the density at the nucleus by a straight line that is fitted to the measured shifts of 27 sites. How well it ranks similar crystals hasn't been tested.", "Spin–orbit coupling is left out, which can move the gradients at and beside Sn. In our tests it moved some heavy elements' by next to nothing, and Bi's in Bi₂Se₃ by over half."], "structure": {"cell": {"a": 4.687, "c": 22.74}, "sites": [["Ba", "2a", 0, 0, 0], ["Ba", "2b", 0, 0, 0.25], ["Sn", "4f", "1/3", "2/3", 0.0986], ["Sn", "4f", "1/3", "2/3", 0.6493]], "relaxed_in": "r²SCAN", "starting_structure": "a calculated one from the Alexandria database"}, "values": {"sites": {"Sn1": {"isomer_shift_mm_per_s": 2.19, "quadrupole_splitting_mm_per_s": 0.66, "Vzz_1e21_V_per_m2": -7.99, "asymmetry": 0, "Vzz_axis": "along c"}, "Sn2": {"isomer_shift_mm_per_s": 2.17, "quadrupole_splitting_mm_per_s": 0.67, "Vzz_1e21_V_per_m2": -8.05, "asymmetry": 0, "Vzz_axis": "along c"}}, "mean_isomer_shift_mm_per_s": 2.18}, "ground_state": {"method": "r²SCAN", "program": "dft", "energy_above_hull_meV_per_atom": 24, "magnetic_order": "none"}, "notes_on_the_results": {"notes": ["By Löwdin's projections, Sn1's valence shell holds 1.41 s and 2.75 p electrons, of which the p orbital along the axis of Vzz holds 1.02 electrons, and the two across it 0.87 each on average; Sn2's valence shell holds 1.41 s and 2.75 p electrons, of which the p orbital along the axis of Vzz holds 1.01 electrons, and the two across it 0.87 each on average. These counts move charge from anions to cations, so they compare only between sites with like neighbours, and to about 0.03 electron. In our tests an imbalance of under 0.2 electron followed the gradient poorly. In a few test crystals an s electron was worth about +3.6 mm/s of shift, and a p electron −0.4.", "The remaining notes are on the crystal's structure and ground state.", "The crystal lies 24 meV per atom above another structure of this formula, a measured one (COD 8102994) in space group P-3m1."]}, "run_times": {"this_property": ["r²SCAN single point with electric field gradients (12 atoms, 588 k-points): 12 s on 16 vCPUs (Intel Xeon).", "r²SCAN single point with electric field gradients (12 atoms, 363 k-points): 46 s on 4 vCPUs (Intel Xeon).", "r²SCAN single point (12 atoms, 363 k-points): 45 s on 4 vCPUs (Intel Xeon).", "Together these used 9.3 vCPU-minutes."]}}